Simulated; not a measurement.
{"what": "Modifying a surface, as before an etch: added HCl, on bare tetragonal SrTiO₃(001), SrO-ended", "coverage": "3 HCl molecules in the cell, which is 2.5 per nm², or 3/4 for each (1×1) cell of the unreconstructed face (a tetragonal cell, with twice the cubic one's area)", "series": "The coverage changes, through 1, 3, 6, 9, 12 and 18 in the cell.", "method": "Plane-wave PAW DFT in our DFT code, with a smooth cutoff centred on 570 eV, a Γ-centred 2×2 mesh, a dipole correction, and Gaussian smearing of 0.02 eV, extrapolated to zero. Slabs and gases were relaxed in r²SCAN+rVV10. RPBE, rev-vdW-DF2 and HSE06 are single points on the r²SCAN+rVV10 structures and lattice, and of those only rev-vdW-DF2 has dispersion. The cell keeps the untreated lattice, so a modified layer can be strained. Energies have no zero-point, thermal or spin–orbit terms, and none is a barrier. Each slab's energy had a search for lower electronic states, spin-polarised ones included (a lighter one in HSE06). Each gas is the lowest of a few shapes, in each functional's own lowest spin, which needn't be the measured ground state.", "starting_surface": "Sr₂₄Ti₁₆O₅₆, over 121.1 Å². The slab was cut from the bulk crystal, with 5 planes, of which the lowest 2 are held. Its back is bare and relaxed. This slab is the plain cut of the crystal's low-temperature form, and leaves out any reconstruction of the real face.", "search": "Basin hopping with short anneals, on the learned potentials PET-MAD-XS and PET-MAD-S (1.6), which have no spin, tried 5,628 structures, with the added atoms on the surface, in its bonds and beneath it. The lowest structures at a lower coverage (repeated at other sites), at a neighbouring coverage (after a further search) and with other added elements were also tried here, first on a learned potential. The surface's own atoms could move, but none was added or lost. A structure didn't count if a molecule had come off (but for a hydride that hydrogen bonds hold), if two like added atoms had bonded, if one lay among the held atoms, or if it stood over 6 Å above the starting top. DFT calculated 16 of them and relaxed 12, with PET-MAD-S choosing the optimiser's steps. The lowest in this cell needn't be the real surface's form, nor one that it can reach.", "known_errors": "This surface's values haven't been checked against measurements. On elemental metals, r²SCAN+rVV10 overbound 14 measured adatoms by a mean 12% of their bonds (0.41 eV), and RPBE erred by 5%. Against nine measured enthalpies of reactions among main-group gases, the bare electronic energies were off by a mean 2% (0.16 eV) in r²SCAN+rVV10, 8% in RPBE, 5% in rev-vdW-DF2 and 2% in HSE06. Against four of tungsten's fluorides, which also lack spin–orbit coupling, r²SCAN+rVV10 overbound by a mean 7% (0.9 eV). Removal energies haven't been checked against measurements, and aren't etch rates. They can jump by several eV between coverages, with how well the hole heals. Of about 1,600 whose remaining atoms another calculation also reached, a fifth were over 10% lower with the rest in its lowest known form. RPBE's removal energies can be far below the others'. In one test each on Si, TiN and HfO₂, relaxing the slabs in RPBE at its own volume raised them by 1, 5 and 19% (up to 0.65 eV), which closed under a fifth of that difference. A second search, twice as hard and from another seed, ended over 0.05 eV a cell above or below the first in 3 of 78 plain overlayers, and in 33 of 76 rebuilt layers. Those 33 differed by a median 3% of the mean reaction energy (0.04 eV), and four by over 10%. On the same structures and one k-point, VASP differed from our DFT code by a mean 0.7% in both 173 reaction energies (0.01 eV) and 100 removal energies (0.03 eV).", "lowest_structure_in_r²SCAN+rVV10": "The added atoms lie on the surface, and break none of its back bonds. Still whole: 0 of the 3 HCl.", "reaction_energies_eV (negative is downhill)": [{"reaction": "HCl(g) → HCl(surface, split or whole)", "mean_from_the_starting_surface": {"r²SCAN+rVV10": -2.46, "RPBE": -1.98, "rev-vdW-DF2": -2.25, "HSE06": -2.31}, "methods_on_its_sign": "they agree", "mean_from_1_to_3_in_the_cell": {"r²SCAN+rVV10": -2.34, "RPBE": -1.84, "rev-vdW-DF2": -2.14, "HSE06": -2.18}}], "taking_off_an_atom": {"about": "The energy to take one atom of the surface into the gas, alone or with ligands from within 5 Å. PET-MAD-S ranked up to 12 unlike atoms that have enough within that reach, mostly with only their own and the nearest others, and DFT relaxed what the easiest of those left behind. That had no further search, so each value is an upper bound on its reaction's energy in this cell. A lone atom was taken from a modified site. Bonds and moves are net changes, since a like atom can drop into the hole. Only these products were tried.", "from_this_surface": [{"leaves_as": "SrCl₂(g)", "its_unpaired_electrons_in_r²SCAN+rVV10": 0, "energy_eV": {"r²SCAN+rVV10": 4.54, "RPBE": 2.79, "rev-vdW-DF2": 4.18, "HSE06": 3.69}, "methods_on_the_sign": "they agree", "bonds_cut": {"Sr–O": 5, "Sr–Cl": 3}, "net_bonds_gained_by_the_rest": {"Sr–O": 1}, "its_ligands": "It had 1 of its 2 ligands, and took 1 from other atoms.", "atoms_tried": 3, "largest_move_of_the_rest_Å": 0.88}, {"leaves_as": "H₂O(g)", "its_unpaired_electrons_in_r²SCAN+rVV10": 0, "energy_eV": {"r²SCAN+rVV10": 1.36, "RPBE": 0.7, "rev-vdW-DF2": 1.2, "HSE06": 1.13}, "methods_on_the_sign": "they agree", "bonds_cut": {"Ti–O": 1, "Sr–O": 2, "O–H": 1}, "net_bonds_gained_by_the_rest": {"Ti–Cl": 1, "Sr–Cl": 2}, "its_ligands": "It had 1 of its 2 ligands, and took 1 from other atoms.", "atoms_tried": 4, "largest_move_of_the_rest_Å": 2.11}]}, "the_modified_layer": {"about": "All in r²SCAN+rVV10, as means over each group. For the surface's own atoms, two numbers are the values before and after the modification. Bonds are judged by distance. A back bond joins two of the starting surface's atoms, other than H and terminal groups, and counts as broken once it's 25% longer or another atom has gone into it. ICOHP (more negative for a stronger covalent bond, and not a bond energy) and the bond order ICOBI come from our DFT code's own, still provisional projection, and compare only between bonds of the same elements. Bader's charges are left out where their basins are in doubt. Löwdin's depend on the projection, and show only trends. An H on an anion can lie near enough to Sr to count as bonded to it, here and in the removals, which is only a contact.", "added_atoms": [{"atoms": "3 Cl, bonded to 2 Sr", "height_over_those_Å": 2.18, "Bader_charge_e": -0.8, "Löwdin_charge_e": -0.68, "Cl–Sr": {"length_Å": 2.949, "ICOHP_eV": -1.0, "ICOBI": 0.15}}, {"atoms": "3 H, bonded to 1 O", "height_over_those_Å": 0.78, "Bader_charge_e": 0.58, "Löwdin_charge_e": 0.33, "H–O": {"length_Å": 0.982, "ICOHP_eV": -9.33, "ICOBI": 0.72}}], "lowest_and_highest_added_atom_over_the_starting_top_Å": [0.89, 2.16], "mean_distance_to_the_nearest_like_added_atom_Å": {"Cl": 5.25, "H": 3.9}, "the_surface's_atoms": [{"atoms": "3 O, bonded to 1 H of the added atoms", "rise_Å": 0.12, "Bader_charge_e": [-1.39, -1.39], "change_of_Löwdin_charge_e": 0.09, "back_bonds_an_atom": {"before": 3.0, "kept": 3.0, "new": {"Sr": 1.0}}, "kept_back_bonds": {"to": "Sr, Ti", "length_Å": [2.476, 2.615], "ICOHP_eV": [-2.29, -1.29], "ICOBI": [0.371, 0.168]}}, {"atoms": "6 Sr, bonded to 1 Cl of the added atoms", "rise_Å": 0.17, "Bader_charge_e": [1.61, 1.63], "change_of_Löwdin_charge_e": 0.0, "back_bonds_an_atom": {"before": 6.7, "kept": 6.7, "new": {"O": 0.7}}, "kept_back_bonds": {"to": "O", "length_Å": [2.676, 2.747], "ICOHP_eV": [-0.63, -0.55], "ICOBI": [0.09, 0.072]}}], "broken_back_bonds_in_the_cell": 0}, "levels_eV": {"about": "The edges are the highest filled and lowest empty levels on the mesh, from the vacuum over the top face. The whole slab's are often states of its untreated back, so the upper half's take only levels with a third or more of their weight above about the starting slab's middle, and can jump by 1 eV or more as a level crosses that share. They are a thin slab's, which may be surface states, and aren't the bulk's ionisation energy or electron affinity.", "edges": {"r²SCAN+rVV10": {"before": {"whole_slab": [-4.13, -1.73], "upper_half": [-4.13, -1.73]}, "after": {"whole_slab": [-6.92, -4.55], "upper_half": [-6.92, -4.32]}}, "HSE06": {"before": {"whole_slab": [-4.77, -1.25], "upper_half": [-4.77, -1.25]}, "after": {"whole_slab": [-7.62, -4.13], "upper_half": [-7.62, -3.9]}}}, "rise_of_the_vacuum_level_over_the_held_atoms'_potential": {"r²SCAN+rVV10": 2.85, "RPBE": 2.79, "rev-vdW-DF2": 2.71, "HSE06": 2.93}}, "other_structures": {"others_that_r²SCAN+rVV10_relaxed_to_within_0.01_to_0.2_eV_a_cell": 6, "some_with_other_sites_or_bonds (which needn't be the next lowest)": [{"r²SCAN+rVV10_energy_above_this_one_eV_a_cell": 0.18, "added_atoms": "3 H bonded to 1 O; 2 Cl bonded to 2 Sr; 1 Cl bonded to 4 Sr and 1 Ti. Broken bonds of the surface's own: 4. New ones: 1."}]}, "structure": {"about": "Relaxed in r²SCAN+rVV10, in Cartesian Å, and without its 40 deepest atoms.", "cell": [[11.005, 0.0, 0.0], [0.0, 11.005, 0.0], [0.0, 0.0, 27.0]], "added": ["Cl 1.50 7.04 11.99", "Cl 6.76 6.71 11.99", "Cl 7.05 1.48 11.99", "H 5.62 5.60 10.74", "H 8.13 2.61 10.73", "H 2.63 8.11 10.72"], "others": ["O 5.17 5.19 9.97", "O 8.57 3.01 9.94", "O 3.01 8.56 9.94", "Sr 5.57 8.33 9.84", "Sr 8.38 5.55 9.84", "Sr 2.65 5.39 9.82", "O 2.74 2.74 9.80", "Sr 5.43 2.65 9.80", "O 10.98 10.99 9.80", "Sr 8.31 10.98 9.79", "O 8.44 8.44 9.79", "Sr 11.00 8.27 9.78", "O 10.90 5.31 9.76", "O 5.30 10.88 9.76", "Sr 0.05 2.73 9.67", "Sr 2.75 0.03 9.66", "O 6.93 6.78 8.12", "O 6.97 1.32 8.08", "O 1.47 6.83 8.07", "O 6.79 4.04 7.99", "Ti 8.27 8.27 7.98", "O 4.22 6.96 7.97", "Ti 5.51 10.99 7.95", "Ti 11.00 5.50 7.95", "Ti 11.00 10.99 7.92", "Ti 2.76 2.75 7.91", "O 1.31 9.53 7.91", "O 6.80 9.55 7.89", "O 9.70 6.95 7.89", "O 9.68 1.46 7.88", "O 1.44 1.31 7.85", "Ti 5.49 5.49 7.85", "O 4.20 1.46 7.85", "O 1.31 4.06 7.83", "O 4.04 4.21 7.81", "Ti 8.26 2.78 7.81", "Ti 2.78 8.26 7.81", "O 9.56 9.71 7.76", "O 9.53 4.19 7.75", "O 4.02 9.70 7.73", "O 5.56 5.55 5.98", "Sr 5.55 8.30 5.95", "Sr 8.29 5.57 5.95", "Sr 10.96 8.26 5.95", "O 8.16 2.71 5.95", "Sr 2.69 5.47 5.95", "O 2.71 8.16 5.95", "Sr 8.24 10.98 5.95", "Sr 5.46 2.71 5.94", "Sr 0.04 2.74 5.94", "Sr 2.74 0.05 5.93", "O 8.20 8.20 5.92", "O 0.04 5.56 5.90", "O 5.56 0.04 5.90", "O 0.03 0.02 5.89", "O 2.74 2.74 5.89"]}, "run_times": ["r²SCAN+rVV10 relaxation of the starting surface in our DFT code, with other functionals' single points (96 atoms): 449 s on 16 vCPUs (AMD EPYC).", "r²SCAN+rVV10 relaxations of a gas in our DFT code, with other functionals' single points, 3 runs (2 to 3 atoms): 291 to 800 s each on 8 vCPUs (AMD EPYC).", "relaxations with the treatment undone, on the learned potential PET-MAD-S (1.6): 135 s on 16 vCPUs (AMD EPYC 9755).", "HSE06 single points in our DFT code, from r²SCAN+rVV10's states (96 atoms): 1,074 s on 32 vCPUs (Intel Xeon).", "basin hopping on the learned potentials PET-MAD-XS and PET-MAD-S (1.6), 3 runs (102 atoms): 1,386 to 1,660 s each on 16 vCPUs (AMD EPYC).", "r²SCAN+rVV10 relaxations of a coverage's candidates in our DFT code, with other functionals' single points (102 atoms): 7,875 s on 16 vCPUs (Intel Xeon).", "relaxations with a learned potential, and not DFT, 5 runs (102 atoms): 1 to 3 s each on one shared H100.", "r²SCAN+rVV10 relaxations of the surfaces that products leave behind, in our DFT code, with other functionals' single points (99 atoms): 4,150 s on 16 vCPUs (Intel Xeon).", "HSE06 single points in our DFT code, from r²SCAN+rVV10's states (102 atoms): 101 s on one H100."]}